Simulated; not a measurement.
{"formula": "Ti6Pb2O", "space_group": "P-3m1", "property": "phonon-limited electrical resistivity", "method": {"name": "An attempt at harmonic phonons and their coupling to the electrons by linear response in r²SCAN, without spin–orbit coupling, and then at the Boltzmann equation, whose result our own script scales to the converged plasma energy", "program": "dft", "known_error": "In our tests it gave 0.35 to 1.6 times the measured resistivities of 37 compounds, and typically 0.85 times."}, "notes": ["Spin fluctuations are left out, and if they are strong here they would add to the resistivity. Spin–orbit coupling is left out, which may matter with Pb."], "caution": "Some of these results are doubtful; see the notes after them.", "structure": {"cell": {"a": 5.992, "c": 4.808}, "sites": [["Ti", "6i", 0.1612, 0.8388, 0.2655], ["Pb", "2d", "1/3", "2/3", 0.7626], ["O", "1a", 0, 0, 0]], "relaxed_in": "r²SCAN", "starting_structure": "a calculated one from the Open Quantum Materials Database"}, "values": {"resistivity_300K_microohm_cm": null}, "ground_state": {"method": "r²SCAN", "program": "dft", "energy_above_hull_meV_per_atom": 0, "magnetic_order": "antiferromagnetic", "kind_of_order_is_decided_in_this_method": false}, "notes_on_the_results": {"notes": ["No value is given. The ground state has moments, which a run in PBEsol didn't keep, and this calculation is of the crystal without them.", "The run's numbers follow all the same. They may be far off.", "The DFT code relaxed the crystal again in r²SCAN, where its volume is 0.5% smaller. Linear response gave its harmonic phonons and their coupling to the electrons, on a mesh that stands for a supercell 11 Å wide. The electrons' smearing of 0.4 eV, with which the phonons were calculated, can hide a weak charge-density wave. For the sums over the Fermi surface, the phonons and their coupling were interpolated onto a much denser mesh.", "By the Boltzmann equation, phonons give a perfect crystal 152 μΩ cm at 300 K, as the inverse of its mean conductivity. It is 230 in the plane of a and b, and 90.5 along c.", "Carriers, in r²SCAN: a plasma energy of 2.25 eV, 0.86 states per eV per atom at the Fermi level, and a root mean square speed of 0.19 × 10⁶ m/s. The plasma energy is a root mean square over directions. It is 1.87 in the plane of a and b, and 2.86 along c.", "Scattering: λ = 0.70, and λ_tr = 0.71 with each collision counted by how much it turns the current. Half of λ_tr comes from phonons under 19.9 meV. The lifetime, by Drude's formula, is 6.39 fs.", "In μΩ cm, the resistivity is 1207 λ_tr over the square of the plasma energy in eV, times 0.94 for how fully 300 K excites the phonons, and times 0.95 for the rest: the current favours the states that scatter least, and the bands change within kT of the Fermi level. With only the temperature and the phonons' excitation changed, as in Ziman's formula, it rises by 0.375% per K at 300 K, and falls to 21.3 μΩ cm at 77 K, where that formula errs high. Half of the resistivity at 77 K comes from phonons under 15.1 meV.", "The mean free path, weighted by the current, is 1.41 nm. That is so short that a real crystal's resistivity would begin to saturate, below this value. A square wire 8 nm wide along c, the best of three directions at right angles, would have 101 μΩ cm, if its walls scatter every electron diffusely. Wires in other directions may differ: in our two tests on cubic metals, they gave up to 7% more in NiAl, and about twice as much in ReO₃.", "By Drude's formula, the resistivity is scaled from the plasma energy on the Fermi surface's mesh to the converged one. The mean free path isn't scaled, and its change with the mesh isn't given. With an eighth of the points on the mesh for the Fermi surface, the resistivity comes out within 1%, and the wire's differs by under 1%. The full mesh's density of states is within 3% of the converged one. The phonons' own mesh wasn't refined. The phonons were calculated directly at none of the wavevectors that would double the primitive cell, so an instability there could be missed.", "The remaining notes are on the crystal's structure and ground state.", "The magnetic order is undecided, since the lowest states are too close to rank with confidence. DFT often gives a metal weak moments that the real one lacks, so this one's may not be real.", "In its magnetic order, a distortion strains the crystal by up to 0.4% and shifts atoms by up to 0.03 Å, which is averaged out in the structure that is given."]}, "run_times": {"this_property": ["r²SCAN single point, 2 runs (9 atoms): 4 s (80 k-points) and 11 s (750 k-points) on 4 vCPUs.", "r²SCAN relaxation (9 atoms, 384 k-points, 5 steps): 13 s on 4 vCPUs (Intel Xeon 6975P-C).", "r²SCAN DFPT electron–phonon coupling with its ground state, Boltzmann resistivity and Eliashberg equations (9 atoms, 243 k-points, 9-point q-mesh, 4,608-point fine k- and q-mesh): 2.2 h on 60 vCPUs (Intel Xeon).", "Together these used 131 vCPU-hours."]}}